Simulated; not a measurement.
{"formula": "Cu2AsPO7", "space_group": "Cm", "property": "orbital make-up of the electronic states", "method": {"name": "r²SCAN+U (U = 3 eV on Cu), with Löwdin's projections of the states", "program": "our DFT code", "known_error": "In our tests on eleven compounds of Cr to Ni, VASP's U, which acts on other orbitals than our DFT code's, gave the d states 1 to 9 points more of the valence edge, in one made the lowest empty state another band's, and moved the d states' centre up by up to 0.4 eV and the anion's p down by up to 0.6 in the five where those were compared, while another choice of orbitals often changes a share by 10 to 60% of itself."}, "notes": ["Our DFT code projects the states on free atoms' orbitals, made orthogonal by Löwdin's method, and our own script averages over energy, so counts and shares are approximate.", "A shell's centre is the mean energy of the middle 80% of its filled states, over all its element's atoms, and its marks are the means around their 10% and 90% points. Its count includes its share of the bonds, so a formally empty shell has one too.", "What a shell has below the lowest energy that is counted, as in the 2s bands of N, O and F, is left out, so its count can be short.", "Energies are from the valence-band top, and states are counted down to −12 eV, or −17 for As 4s. A shell may have gaps between its marks, so its centre is a mean and needn't be a level. Weight in a distant band can pull a mark far out, and the centre too.", "The U lowers the filled states of the shell that it acts on and raises the empty ones, so these figures depend on its size.", "The shares of the highest filled and the lowest empty state are means over any states that are degenerate with them. Those within 0.3 eV can differ, since a flatter band nearby can outweigh that state.", "The rest of the states lies in shells that aren't named, such as most elements' outer s, or in no orbital, as between the atoms. Most metals' empty p shells aren't projected on, so their neighbours' counts and shares take in part of that weight.", "The remaining notes are on the crystal's structure and ground state.", "In our tests on ten oxides and oxychlorides of divalent Cu, the gap in r²SCAN with a U missed measured ones by 0.4 eV on average, and was from 1.0 too narrow to 0.4 too wide.", "r²SCAN+U can choose the wrong magnetic order, or give one to a crystal that really has none."], "caution": "The crystal's structure or ground state is in some doubt; see the notes after the results.", "structure": {"cell": {"a": 6.963, "b": 8.175, "c": 4.748, "beta": 110.02}, "sites": [["Cu", "4b", 0, 0.1882, 0], ["As", "2a", 0.2807, 0, 0.6212], ["P", "2a", 0.6903, 0, 0.4389], ["O", "2a", 0.1112, 0, 0.2711], ["O", "2a", 0.5217, 0, 0.5933], ["O", "2a", 0.8893, 0, 0.7197], ["O", "4b", 0.1798, 0.3457, 0.2605], ["O", "4b", 0.2703, 0.1689, 0.8126]], "relaxed_in": "r²SCAN+U (U = 3 eV on Cu)", "starting_structure": "a calculated one from the Open Quantum Materials Database"}, "values": {"filled_shells": {"Cu 3d": {"electrons_per_atom": 9.2, "centre_eV": -2.98, "lower_mark_eV": -5.3, "upper_mark_eV": -1.0}, "As 4s": {"electrons_per_atom": 0.5, "centre_eV": -9.27, "lower_mark_eV": -10.6, "upper_mark_eV": -4.9}, "As 4p": {"electrons_per_atom": 1.2, "centre_eV": -5.38, "lower_mark_eV": -8.7, "upper_mark_eV": -2.0}, "P 3p": {"electrons_per_atom": 1.1, "centre_eV": -5.32, "lower_mark_eV": -8.6, "upper_mark_eV": -2.1}, "O 2p": {"electrons_per_atom": 5.1, "centre_eV": -2.97, "lower_mark_eV": -6.9, "upper_mark_eV": -0.5}}, "shares_within_0.3_eV_of_the_valence_band_top_percent": {"O 2p": 83, "Cu 3d": 15, "the rest": 2}, "shares_within_0.3_eV_of_the_conduction_band_bottom_percent": {"Cu 3d": 72, "O 2p": 22, "As 4p": 1, "P 3p": 1, "the rest": 5}, "shares_of_the_highest_filled_state_percent": {"O 2p": 83, "Cu 3d": 15, "the rest": 2}, "shares_of_the_lowest_empty_state_percent": {"Cu 3d": 73, "O 2p": 19, "As 4p": 1, "As 4s": 1, "P 3p": 1, "the rest": 6}}, "ground_state": {"method": "r²SCAN+U", "program": "our DFT code", "energy_above_hull_meV_per_atom": 10, "magnetic_order": "antiferromagnetic"}, "notes_on_the_results": {"notes": ["The remaining notes are on the crystal's structure and ground state.", "The crystal's relaxation moved far from the starting structure.", "The electrons with a U may settle in several states, and this is the lowest that a search found in this cell."]}, "run_times": {"this_property": ["Our DFT code, r²SCAN+U single point with density of states (22 atoms, 72 k-points, 819-point k-mesh for the density of states, spin-polarised): 95 s on 16 vCPUs (AMD EPYC)."]}}